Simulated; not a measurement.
{"fragment": "CH3CH2OH", "formula": "C2H6O", "covered_by": "Cl*, 8 in the cell, or 7.8 a nm²", "face": "Ir(111)", "about": "Part of a network of reactions for the thermal atomic layer deposition of Ir on itself. The slab was cut from the crystal at rev-vdW-DF2's lattice (a = 3.859 Å), and is 11.1 Å thick, with its lowest 67% of atoms held. In rev-vdW-DF2's tests of this slab with Cl, CO and an adatom, a finer k-mesh than the energies' moved an energy of adsorption by up to 0.02 eV (1.0%), a wider cell (where the site was the same) by 0.05 eV (2.3%), and more held layers by 0.06 eV (2.9%), where the percentages are of those energies' mean size.", "method": "Plane-wave PAW DFT in our DFT code. rev-vdW-DF2 made the structures and vibrations, from starts that learned potentials proposed, and r²SCAN+rVV10, optB88-vdW and RPBE are single points on those structures. optB88-vdW is close kin to rev-vdW-DF2, so their agreement shows little. RPBE has no dispersion, so it binds large fragments too weakly, to the slab and to each other. A star marks what is adsorbed. Energies are electronic, with no zero-point energy unless they say so. PET-MAD ran with D3 dispersion. The slab is Ir96, with its lowest 64 atoms held, in a cell of 1.03 nm² by 30 Å, with a dipole correction. Its k-mesh is 2×2 shifted for structures and 3×3 shifted for energies, which are extrapolated from a Gaussian smearing of 0.2 eV. Each energy had a search for lower electronic states. rev-vdW-DF2's also tested for a magnet, and the other methods have spin only where it found one. In a bond or a structure the slab's atoms are marked (s) and the layer's (l), and z is from the slab's highest atom under the layer alone. Atoms count as bonded within 1.22 times the sum of their covalent radii plus 0.1 Å, and hollows of different stacking aren't told apart. Wavenumbers are with the slab held still, so by the reduced mass the stretch of a bond to one of its atoms is too low, by up to about half where that atom is much the lighter. The layer is held still too, so the stretch of a heavy atom's bond to one of its light atoms can be several times too low. The layer's copies are spectators, and whatever the equation names is added to them. Every structure has that same count, which stay whole on the slab but are arranged anew, and its energy is taken against the layer alone, as its own search arranged it, which needn't be the lowest way. What is added can squeeze the spectators into the rest of a small cell, which can cost more than on a wide face at this coverage. Only a metal atom that is added, bare or in a complex, may bond to spectators, and not if one of its ligands is their like. Any other bond to one counts as another species, and so as another step. Whether such a layer would form, or last at a process's temperature, isn't tested here.", "the_layer_alone_in_rev-vdW-DF2": {"copies_by_their_bonds": {"Cl to 1 Ir": 4, "Cl to 3 Ir": 4}}, "known_errors": ["Against 9 binding energies of H, O and small molecules on Ru, Rh and Ir, derived from measurements, the mean absolute error was 0.33 eV (29% of the mean size) in rev-vdW-DF2, 0.49 (43%) in r²SCAN+rVV10, 0.33 (29%) in optB88-vdW and 0.29 (25%) in RPBE. In rev-vdW-DF2, all of them were too strong. RPBE's error is mostly that of NH₃ and two alkanes, which it binds too weakly or not at all. In rev-vdW-DF2, 7 differences between them of over 0.2 eV (0.61 on average) were 25% off, and 100% had the right sign. So rev-vdW-DF2 missed our pass mark (0.2 eV and 25%, with differences under 50% off and 85% right in sign). Trends between faces are barely tested. No measured case had a halogen, a precursor or a large ligand, or was on Mo or a compound.", "That check is of clean faces. Among spectators only two values were checked, water's binding among O on Ru and CO's barrier to burning among O on Rh (with 0.44 of a layer, against the measured 0.5), and the mean absolute error was 0.18 eV (20% of the mean size) in rev-vdW-DF2, 0.33 (37%) in r²SCAN+rVV10, 0.18 (21%) in optB88-vdW and 0.27 (30%) in RPBE. These are too few for a pass.", "A lower arrangement may exist. A fragment that is no step's reactant has seldom had such a start.", "Of 161 random states and tops on covered faces, a search twice as long from another seed found one lower by over 0.1 eV for 29 (18%), by 1.12 eV at most, and only a higher one for 25. It found one for 1 of the 2 that had none.", "In 14 random cases with no spin in the narrower cells, VASP's r²SCAN+rVV10 gave the saddles' heights over their two ends within 0.008 eV of this program's on average (1.0% of their mean size), and 0.04 eV at worst."], "search": "The learned potential PET-MAD relaxed 72 starts, and then 32 changes to the lowest. Another learned potential relaxed the lowest again. DFT relaxed 5 of the proposed structures.", "reaction": "CH3CH2OH(g) → CH3CH2OH*", "its_energy_eV": {"covered": {"rev-vdW-DF2": -0.69, "r²SCAN+rVV10": -0.92, "optB88-vdW": -0.81, "RPBE": 0.43, "range": "1.35 eV, 189% of their mean size (0.23 eV without RPBE)", "signs": "differ, but only by RPBE's"}, "clean": {"rev-vdW-DF2": -0.79, "r²SCAN+rVV10": -1.0, "optB88-vdW": -0.83, "RPBE": 0.04}}, "rise_from_the_clean_face_eV": {"rev-vdW-DF2": 0.1, "r²SCAN+rVV10": 0.08, "optB88-vdW": 0.02, "RPBE": 0.4, "range": "0.38 eV, 253% of their mean size (0.08 eV without RPBE)", "signs": "too near zero to tell"}, "in_rev-vdW-DF2": {"bonded": "O to 1 Ir", "bonded_on_the_clean_face": "O to 1 Ir", "bonds_to_the_slab_Å": {"O8–Ir(s)": [2.12]}, "own_bonds_Å": {"C1–H2": 1.1, "C1–H3": 1.1, "C1–H4": 1.1, "C1–C5": 1.51, "C5–H6": 1.1, "C5–H7": 1.1, "C5–O8": 1.45, "O8–H9": 1.0}, "bader_charge_e": 0.14, "bader_charges_e": {"C1": 0.02, "H2": 0.02, "H3": 0.02, "H4": 0.02, "C5": 0.44, "H6": 0.04, "H7": 0.04, "O8": -1.05, "H9": 0.59}, "work_function_eV": {"the_layer_alone": 6.01, "with_it": 5.31}, "wavenumbers_cm-1": "66 72 101 181 186 248 266 444 562 797 861 1000 1076 1123 1247 1316 1361 1377 1433 1440 1454 2951 2965 3012 3024 3037 3113", "to_the_nearest_spectators_Å": ["H9–Cl(l) 2.04", "H7–Cl(l) 2.64", "H6–Cl(l) 2.66"], "structure_Å": "C1 0.00 0.00 4.53; H2 0.74 -0.80 4.62; H3 -1.00 -0.42 4.69; H4 0.19 0.74 5.31; C5 0.09 0.68 3.18; H6 1.10 1.09 3.00; H7 -0.66 1.47 3.06; O8 -0.10 -0.31 2.13; H9 -0.74 -1.03 2.42; Ir(s) -0.16 -0.13 0.02; Cl(l) -1.70 -2.83 2.34; Cl(l) -1.99 3.48 1.98; Cl(l) 1.89 3.43 2.00"}, "run_times": ["a search for a fragment's layers with the learned potential PET-MAD (112 atoms): 2,053 s on 16 vCPUs (AMD EPYC).", "anneals by molecular dynamics, and relaxations with a learned potential, and not DFT (104 atoms): 101 s on one shared H100.", "relaxations with a learned potential, and not DFT, 2 runs (104 to 113 atoms): 1 to 3 s each on one shared H100.", "rev-vdW-DF2 relaxation of a slab in our DFT code, 10 runs (104 to 113 atoms): 65 to 392 s each on 16 vCPUs (AMD EPYC, Intel Xeon).", "rev-vdW-DF2 single point on a slab in our DFT code, with a search for lower electronic states, 4 runs (104 to 113 atoms): 75 to 780 s each on 16 vCPUs (AMD EPYC).", "a search for a fragment's poses with the learned potential PET-MAD (105 atoms): 680 s on 16 vCPUs (AMD EPYC).", "a search for a fragment's poses among spectators with the learned potential PET-MAD (113 atoms): 666 s on 16 vCPUs (AMD EPYC).", "r²SCAN+rVV10 single point on a slab in our DFT code, with a search for lower electronic states, 2 runs (104 to 113 atoms): 315 to 359 s each on 16 vCPUs (AMD EPYC).", "optB88-vdW single point on a slab in our DFT code, with a search for lower electronic states, 2 runs (104 to 113 atoms): 98 to 101 s each on 16 vCPUs (AMD EPYC).", "RPBE single point on a slab in our DFT code, with a search for lower electronic states, 2 runs (104 to 113 atoms): 64 to 101 s each on 16 vCPUs (AMD EPYC, Intel Xeon).", "rev-vdW-DF2 force constants of an adsorbate by finite differences in our DFT code, 2 runs (113 atoms): 2,650 to 4,085 s each on 16 vCPUs (Intel Xeon)."]}